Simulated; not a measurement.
{"formula": "Ba2MgHfSe5", "space_group": "Cmc2_1", "property": "surface energy and band edges", "of": {"face": "(1 3 1)", "terminations": ["Se, with Se at 1.02 Å and Se at 1.31 Å beneath it as cut", "Ba, with 4 Se at 0.91 Å and Ba at 1.37 Å beneath it as cut"]}, "method": {"name": "r²SCAN+rVV10 on a slab", "program": "dft"}, "notes": ["The cut isn't flat, but goes round some atoms.", "The cut breaks 11.8 Ba–Se (3.16 to 3.70 Å), 2.6 Hf–Se (2.73 to 2.78 Å) and 1.3 Mg–Se (2.53 Å) bonds per nm², for the two new faces together.", "The slab's two sides differ, so its energy and stress are their means, and any pair of numbers is in the order of the terminations.", "The slab is bare and stoichiometric. A learned potential (PET-OMat) chose its cut.", "The values leave out spin–orbit coupling.", "The remaining notes are on the crystal's structure and ground state.", "The gap in r²SCAN+rVV10 is typically 20 to 30% too narrow, by our tests.", "With spin–orbit coupling a gap in r²SCAN+rVV10 is usually too narrow, so it needn't be nearer the real one than the gap without."], "caution": "Some of these results are doubtful; see the notes after them.", "structure": {"cell": {"a": 4.162, "b": 18.431, "c": 13.273}, "sites": [["Ba", "4a", 0, 0.1082, 0], ["Ba", "4a", 0, 0.1298, 0.3763], ["Mg", "4a", 0, 0.443, 0.2364], ["Hf", "4a", 0, 0.2113, 0.6659], ["Se", "4a", 0, 0.0653, 0.629], ["Se", "4a", 0, 0.2828, 0.0333], ["Se", "4a", 0, 0.3051, 0.3032], ["Se", "4a", 0, 0.3513, 0.6833], ["Se", "4a", 0, 0.4979, 0.9041]], "relaxed_in": "r²SCAN+rVV10", "starting_structure": "a calculated one from the Alexandria database", "slab": {"atoms": 108, "thickness_A": 20.0, "surface_cell": {"a": 11.13, "b": 13.91, "gamma": 80.3}}}, "values": {"mean_surface_energy_J_per_m2": null, "ionisation_energy_eV": null, "electron_affinity_eV": null}, "ground_state": {"method": "r²SCAN+rVV10", "program": "dft", "energy_above_hull_meV_per_atom": 45, "magnetic_order": "none"}, "notes_on_the_results": {"notes": ["As cut, the slab has an electric field inside, from a polar cut or from charge that passes between its sides, and it wasn't relaxed. Another termination of this face needn't have one. Such a field tilts a slab's levels, and makes its energy depend on its thickness. So its figures are unreliable, and none is given as a value.", "The remaining notes are on the crystal's structure and ground state.", "The ground state's band edges weren't searched for again with spin–orbit coupling, so its gap with that may be too wide."], "on_the_method": {"known_error": "None applies, since it gives no value."}}, "run_times": {"this_property": ["The learned potential PET-OMat, first guess at the structure, which DFT may not use (18 atoms): 9 s on 4 vCPUs (Intel Xeon).", "The learned potential PET-OMat, screening and relaxations of candidate slabs, 4 runs (at most 128 atoms): from 55 s (1 face) to 4.6 min (14 faces) on 16 vCPUs (Intel Xeon), summing to 7.9 min.", "r²SCAN+rVV10 single point, 25 runs: from 19 s (36 atoms, 10 k-points, cell with vacuum) to 13 min (108 atoms, 20 k-points, cell with vacuum) on 16 vCPUs, summing to 85 min.", "r²SCAN+rVV10 single point, 2 runs (18 atoms): 26 s (30 k-points) and 41 s (32 k-points) on 4 vCPUs.", "r²SCAN+rVV10 relaxation in a fixed cell, 9 runs (cell with vacuum): from 41 s (36 atoms, 8 k-points, 7 steps) to 13 min (144 atoms, 4 k-points, 9 steps) on 16 vCPUs, summing to 38 min.", "r²SCAN+rVV10 single point with band energies, 4 runs (cell with vacuum): from 2.8 min (54 atoms, 21 k-points, bands at 21 k-points) to 22 min (144 atoms, 6 k-points, bands at 9 k-points) on 16 vCPUs (Intel Xeon), summing to 42 min.", "r²SCAN+rVV10 single point with band energies, 2 runs (18 atoms, bands at 1 k-point): 23 s (20 k-points) and 36 s (40 k-points) on 4 vCPUs (Intel Xeon).", "HSE06 single point (18 atoms, 40 k-points): 58 s on 32 vCPUs (Intel Xeon).", "HSE06 single point, 2 runs (cell with vacuum): 5.6 min (36 atoms, 10 k-points) and 7.7 min (90 atoms, 2 k-points) on 16 vCPUs (Intel Xeon).", "Together these used 50 vCPU-hours.", "These runs were for 8 cuts of its faces together."]}}